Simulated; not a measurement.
{"series": "Capture at the levels of N_O–Si_Ga in crystalline InGaZnO₄, with Ga and Zn ordered in rows", "what_changes": "the charge", "about": "These values are gathered from the members' own records, and the series may have further members that aren't given here. A pair of members is compared in the methods that have both. The methods disagree on it if two put it in opposite orders, each by more than any stated margin, and it's otherwise too close to tell if one is within that margin. Signs are counted likewise. A percentage is null where the mean size is within the margin. Agreement between methods doesn't show that they're right.", "quantities": [{"quantity": "the level above the valence band, in eV", "methods_and_checks": ["DFT, in supercells of 120 to 224 sites, with the screened hybrid HSE06, r²SCAN with 1/ε∞ of exact exchange (DD-r²SCAN), the middle-range hybrid HISS and plain r²SCAN. Each has its own band edges and its own curves, along the line between the two charges' minima. A small v is a vacancy. HSE06's levels passed their lab check, missing 55 measured ones, mostly in Si, Ge and GaN, by 0.13 eV on average (10% of the gap), while HISS's and r²SCAN's failed it. HSE06's differences within a host missed by 0.14 eV, nearly their own mean size, its only three in oxides were about 0.4 eV too shallow, and no gate oxide or silicon nitride was checked."], "members": [{"member": "(+3/+2)", "note": "It lies on site 3 of O's 4 kinds (2 Ga and 2 Zn at a mean 2.03 Å in the crystal). Its own record has further notes. It's outside the gap in r²SCAN.", "HSE06": 0.66, "DD-r²SCAN": 1.27, "HISS": 1.27, "r²SCAN": -0.3}, {"member": "(+1/0)", "note": "It lies on site 3 of O's 4 kinds (2 Ga and 2 Zn at a mean 2.03 Å in the crystal).", "HSE06": 1.52, "DD-r²SCAN": 2.21, "HISS": 2.16, "r²SCAN": 0.68}], "agreement": {"margin": 0.03, "all methods": {"on_each_pair's_order": {"disagree": 0}}, "DD-r²SCAN against HSE06": {"on_each_member's_sign": {"disagree": 0}, "on_each_pair's_order": {"disagree": 0}, "mean_difference": 0.65, "mean_absolute_difference_as_percent_of_the_mean_size": 59.6, "mean_absolute_difference_in_changes_between_members_as_percent_of_their_mean_size": 9.3}, "HISS against HSE06": {"on_each_member's_sign": {"disagree": 0}, "on_each_pair's_order": {"disagree": 0}, "mean_difference": 0.625, "mean_absolute_difference_as_percent_of_the_mean_size": 57.3, "mean_absolute_difference_in_changes_between_members_as_percent_of_their_mean_size": 3.5}, "r²SCAN against HSE06": {"on_each_pair's_order": {"disagree": 0}, "mean_difference": -0.9, "mean_absolute_difference_as_percent_of_the_mean_size": 82.6, "mean_absolute_difference_in_changes_between_members_as_percent_of_their_mean_size": 14.0}}}, {"quantity": "the mean of the two charges' relaxation energies, in eV", "methods_and_checks": ["DFT, in supercells of 120 to 224 sites, with the screened hybrid HSE06, r²SCAN with 1/ε∞ of exact exchange (DD-r²SCAN), the middle-range hybrid HISS and plain r²SCAN. Each has its own band edges and its own curves, along the line between the two charges' minima. A small v is a vacancy. These missed their lab check: 20 in HSE06, mostly in GaN, were too large by 0.17 eV on average (53% of their mean), as an offset and not a factor, though changes within a host were good to 28%."], "members": [{"member": "(+3/+2)", "note": "It lies on site 3 of O's 4 kinds (2 Ga and 2 Zn at a mean 2.03 Å in the crystal). Its own record has further notes. HSE06's and r²SCAN's rest on an extended curve.", "HSE06": 1.63, "DD-r²SCAN": 1.74, "HISS": 1.84, "r²SCAN": 1.31}, {"member": "(+1/0)", "note": "It lies on site 3 of O's 4 kinds (2 Ga and 2 Zn at a mean 2.03 Å in the crystal).", "HSE06": 1.19, "DD-r²SCAN": 1.29, "HISS": 1.35, "r²SCAN": 0.94}], "agreement": {"margin": 0.03, "all methods": {"on_each_member's_sign": {"disagree": 0}, "on_each_pair's_order": {"disagree": 0}}, "DD-r²SCAN against HSE06": {"on_each_member's_sign": {"disagree": 0}, "on_each_pair's_order": {"disagree": 0}, "mean_difference": 0.105, "mean_absolute_difference_as_percent_of_the_mean_size": 7.4, "mean_absolute_difference_in_changes_between_members_as_percent_of_their_mean_size": 2.3}, "HISS against HSE06": {"on_each_member's_sign": {"disagree": 0}, "on_each_pair's_order": {"disagree": 0}, "mean_difference": 0.185, "mean_absolute_difference_as_percent_of_the_mean_size": 13.1, "mean_absolute_difference_in_changes_between_members_as_percent_of_their_mean_size": 11.4}, "r²SCAN against HSE06": {"on_each_member's_sign": {"disagree": 0}, "on_each_pair's_order": {"disagree": 0}, "mean_difference": -0.285, "mean_absolute_difference_as_percent_of_the_mean_size": 20.2, "mean_absolute_difference_in_changes_between_members_as_percent_of_their_mean_size": 15.9}}}, {"quantity": "the classical barrier to capturing an electron, in eV, where the level is in the gap and the curves give one under 2.5", "methods_and_checks": ["DFT, in supercells of 120 to 224 sites, with the screened hybrid HSE06, r²SCAN with 1/ε∞ of exact exchange (DD-r²SCAN), the middle-range hybrid HISS and plain r²SCAN. Each has its own band edges and its own curves, along the line between the two charges' minima. A small v is a vacancy. These missed their lab check: half of 16 in HSE06 were 0.12 to 2.3 eV where the measured activation energy is under 0.09, so a high one doesn't show that the real capture is slow."], "members": [{"member": "(+3/+2)", "note": "It lies on site 3 of O's 4 kinds (2 Ga and 2 Zn at a mean 2.03 Å in the crystal). Its own record has further notes.", "HSE06": 0.08}, {"member": "(+1/0)", "note": "It lies on site 3 of O's 4 kinds (2 Ga and 2 Zn at a mean 2.03 Å in the crystal).", "HSE06": 0.01, "DD-r²SCAN": 0.07, "HISS": 0.06, "r²SCAN": 0.0}]}, {"quantity": "the classical barrier to capturing a hole, in eV, where the level is in the gap and the curves give one under 2.5", "methods_and_checks": ["DFT, in supercells of 120 to 224 sites, with the screened hybrid HSE06, r²SCAN with 1/ε∞ of exact exchange (DD-r²SCAN), the middle-range hybrid HISS and plain r²SCAN. Each has its own band edges and its own curves, along the line between the two charges' minima. A small v is a vacancy. These missed their lab check: half of 16 in HSE06 were 0.12 to 2.3 eV where the measured activation energy is under 0.09, so a high one doesn't show that the real capture is slow."], "members": [{"member": "(+3/+2)", "note": "It lies on site 3 of O's 4 kinds (2 Ga and 2 Zn at a mean 2.03 Å in the crystal). Its own record has further notes. DD-r²SCAN's rests on an extended curve.", "DD-r²SCAN": 0.04, "HISS": 0.05}, {"member": "(+1/0)", "note": "It lies on site 3 of O's 4 kinds (2 Ga and 2 Zn at a mean 2.03 Å in the crystal).", "HSE06": 0.06, "r²SCAN": 0.01}]}]}